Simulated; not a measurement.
{"material": "amorphous Al₈₆Mg₁₄ oxide", "family": "amorphous high-κ oxides", "design": {"base": "Al", "second": "Mg", "second_percent": 14, "third": null, "third_percent": 0, "fourth": null, "fourth_percent": 0, "nitrogen": 0}, "nominal_atomic_percent": {"Al": 35.39, "Mg": 5.76, "O": 58.85}, "method": "One cell of this glass, which learned potentials quenched from the melt and DFT then relaxed. One cell's values scatter about the glass's. Springs kept the hot anions from pairing. So fast a quench leaves more disorder than a real glass has, and the composition may really crystallise or unmix. VASP then calculated the cells in r²SCAN+rVV10 at one k-point, without spin. A learned potential proposes how the ions follow a strain or a field, and directions in which it slides are pinned. That can leave one cell's modulus a fifth too high. The moduli are Voigt's averages, an upper bound. Neighbours are counted within 1.32 times the cation's usual distance to its three nearest anions, and their means are over the cations. The mean bond length averages each kind of bond's median. The formation energy is from the elements' crystals and molecules, with no correction. The electrons' responses are plain r²SCAN's. The spectrum is of independent electrons on a finer mesh, with the empty bands raised by HSE06's shift. Tauc's line is fitted where α is 30,000 to 200,000 per cm, and no gap is given where it ends well below the cells' lowest transitions. The index is at 633 nm, from ε∞ in a finite field, with that spectrum's dispersion.", "check_against_measurements": {"summary": "Against measurements on dense films and bulk glasses of oxides and oxynitrides, this method's mean error, and its root-mean-square error in a change, were: density 1% low and 5% (45 cases); Young's modulus 18% low and 21% (29 cases); index 1% high and 3% (34 cases); dielectric constant κ 3% low and 37% (76 cases); Tauc gap 13% low and 23% (31 cases, and 1 with no value). Over amorphous materials of all sorts, they were 1% high and 2% for 50 bond lengths, and 1% high and 13% for 53 coordination numbers. No formation energy or thermal conductivity was compared.", "properties": {"density": {"bar": "met", "least_change_taken_as_resolved": "12%"}, "Young's modulus": {"bar": "missed, with an error in a change of 21% (23% among films), against a bar of 11% and 64% for predicting no change", "least_change_taken_as_resolved": "26%"}, "refractive index": {"bar": "missed, with an error in a change of 4.1% among films, against a bar of 3.5% and 19% for predicting no change", "least_change_taken_as_resolved": "7%"}, "dielectric constant κ": {"bar": "missed, with an error in a change of 37% (45% among films), against a bar of 15% and 90% for predicting no change", "least_change_taken_as_resolved": "57%"}, "Tauc gap": {"bar": "missed, with an error in a change of 23%, against a bar of 9% and 39% for predicting no change", "least_change_taken_as_resolved": "26%"}, "mean bond length": {"bar": "missed, with an error in a change of 2.7% among films, against a bar of 2% and 22% for predicting no change", "least_change_taken_as_resolved": "4%"}, "mean coordination number": {"bar": "missed, with an error in a change of 13% (15% among films), against a bar of 10% and 69% for predicting no change", "least_change_taken_as_resolved": "17%"}}}, "atoms_in_the_cell": {"Al": 36, "Mg": 6, "O": 60}, "density_g_per_cm3": 3.131, "youngs_modulus_gpa": 149.373, "mean_coordination": 4.548, "mean_bond_length_angstrom": 1.844, "formation_energy_ev_per_atom": -3.183, "bulk_modulus_gpa": 104.307, "shear_modulus_gpa": 59.213, "failures": [], "structure_from_the_learned_potential": {"cubic_cell_side_angstrom": 10.334, "positions_angstrom": {"Al": [[3.348, 1.714, 3.661], [5.096, 5.515, 0.202], [3.412, 4.989, 8.05], [0.789, 9.938, 2.97], [7.825, 4.906, 8.84], [3.009, 4.344, 5.384], [8.351, 7.579, 9.995], [10.263, 1.139, 7.998], [9.312, 7.076, 2.501], [7.712, 2.599, 6.779], [7.632, 2.533, 3.951], [0.026, 3.186, 10.1], [10.071, 9.248, 5.839], [2.056, 7.89, 1.838], [7.227, 7.985, 4.905], [9.375, 6.892, 7.327], [0.053, 2.892, 2.386], [2.625, 9.754, 6.632], [4.562, 9.175, 3.077], [2.4, 4.529, 1.47], [7.248, 1.714, 9.588], [2.461, 2.173, 7.46], [6.385, 7.102, 2.273], [8.539, 10.018, 3.158], [2.346, 1.021, 1.05], [9.226, 0.127, 0.092], [0.368, 4.086, 7.436], [1.19, 5.579, 3.524], [8.659, 5.422, 5.048], [6.282, 9.412, 0.26], [6.084, 0.412, 4.939], [1.247, 8.721, 9.24], [7.648, 4.381, 1.607], [4.016, 0.063, 8.744], [4.117, 2.739, 9.984], [2.724, 7.646, 5.006]], "Mg": [[7.562, 9.797, 7.605], [5.826, 1.467, 1.786], [0.375, 1.786, 5.183], [0.754, 6.081, 9.743], [6.081, 4.763, 5.98], [4.39, 7.803, 8.015]], "O": [[7.01, 4.023, 7.604], [7.327, 0.511, 0.585], [9.386, 10.212, 7.098], [7.123, 0.648, 3.43], [6.808, 3.114, 2.493], [9.532, 4.423, 8.956], [7.11, 1.324, 7.925], [8.222, 8.286, 3.335], [2.152, 6.116, 2.167], [9.828, 5.83, 3.752], [5.095, 9.784, 1.52], [3.827, 3.169, 4.445], [5.821, 8.082, 3.668], [1.698, 1.039, 3.77], [1.695, 5.282, 8.023], [5.412, 9.356, 9.001], [1.88, 7.637, 0.102], [9.231, 3.664, 1.265], [6.707, 9.397, 5.851], [6.697, 1.934, 5.458], [0.873, 2.0, 1.075], [3.917, 4.215, 0.594], [9.529, 2.526, 6.811], [2.242, 5.919, 4.875], [9.718, 5.37, 6.494], [8.287, 9.226, 9.418], [1.248, 4.403, 0.232], [3.823, 8.352, 6.188], [9.083, 1.793, 9.603], [9.42, 2.356, 3.719], [3.772, 0.811, 7.166], [0.537, 8.076, 2.837], [5.752, 2.307, 10.211], [6.962, 7.876, 0.749], [4.499, 0.334, 4.13], [7.999, 6.643, 8.498], [7.124, 6.312, 5.367], [1.426, 8.713, 5.701], [1.381, 0.797, 6.777], [3.113, 8.239, 3.374], [2.039, 9.769, 1.659], [0.994, 2.564, 8.563], [7.794, 3.925, 5.065], [4.954, 6.432, 1.619], [2.768, 9.127, 8.378], [4.488, 6.094, 8.967], [7.691, 5.921, 2.481], [3.657, 1.873, 1.925], [4.194, 5.087, 6.451], [9.528, 6.889, 0.726], [3.248, 1.154, 9.856], [1.429, 3.898, 2.96], [9.632, 10.246, 1.816], [6.849, 4.88, 0.031], [8.959, 7.894, 5.939], [0.44, 10.264, 9.468], [1.74, 3.357, 6.198], [0.159, 7.599, 8.43], [9.862, 10.163, 4.355], [3.632, 3.257, 8.368]]}}, "structure_relaxed_by_dft": {"cubic_cell_side_angstrom": 10.327, "positions_angstrom": {"Al": [[3.336, 1.718, 3.648], [5.089, 5.526, 0.203], [3.406, 4.987, 8.045], [0.788, 9.919, 2.97], [7.819, 4.906, 8.84], [3.004, 4.343, 5.371], [8.364, 7.581, 9.986], [10.255, 1.141, 7.996], [9.301, 7.066, 2.502], [7.71, 2.605, 6.764], [7.618, 2.524, 3.952], [0.029, 3.183, 10.094], [10.062, 9.237, 5.835], [2.065, 7.871, 1.834], [7.22, 7.978, 4.902], [9.376, 6.885, 7.323], [0.043, 2.883, 2.386], [2.627, 9.752, 6.623], [4.559, 9.17, 3.064], [2.405, 4.514, 1.484], [7.241, 1.72, 9.577], [2.463, 2.172, 7.463], [6.382, 7.104, 2.266], [8.529, 10.013, 3.155], [2.325, 1.012, 1.03], [9.225, 0.134, 0.094], [0.368, 4.079, 7.431], [1.183, 5.577, 3.522], [8.647, 5.415, 5.049], [6.291, 9.408, 0.258], [6.066, 0.412, 4.946], [1.257, 8.716, 9.236], [7.637, 4.375, 1.607], [4.025, 0.066, 8.734], [4.109, 2.74, 9.996], [2.724, 7.641, 5.005]], "Mg": [[7.563, 9.791, 7.599], [5.823, 1.467, 1.781], [0.372, 1.777, 5.183], [0.763, 6.066, 9.739], [6.071, 4.753, 5.973], [4.382, 7.8, 8.006]], "O": [[7.009, 4.025, 7.599], [7.33, 0.519, 0.586], [9.382, 10.212, 7.088], [7.113, 0.649, 3.436], [6.795, 3.113, 2.496], [9.529, 4.425, 8.953], [7.117, 1.327, 7.915], [8.222, 8.277, 3.339], [2.154, 6.102, 2.17], [9.813, 5.817, 3.753], [5.098, 9.786, 1.512], [3.824, 3.171, 4.43], [5.82, 8.084, 3.661], [1.697, 1.025, 3.771], [1.689, 5.279, 8.023], [5.42, 9.35, 8.995], [1.893, 7.624, 0.097], [9.219, 3.662, 1.263], [6.704, 9.391, 5.85], [6.678, 1.934, 5.458], [0.856, 1.994, 1.069], [3.924, 4.222, 0.608], [9.527, 2.53, 6.805], [2.237, 5.919, 4.874], [9.713, 5.363, 6.49], [8.288, 9.227, 9.413], [1.252, 4.395, 0.245], [3.824, 8.353, 6.181], [9.078, 1.791, 9.59], [9.403, 2.334, 3.716], [3.777, 0.819, 7.157], [0.543, 8.055, 2.837], [5.744, 2.299, 10.208], [6.982, 7.88, 0.754], [4.494, 0.341, 4.109], [8.001, 6.641, 8.495], [7.111, 6.302, 5.364], [1.425, 8.707, 5.701], [1.385, 0.798, 6.774], [3.111, 8.235, 3.374], [2.033, 9.756, 1.653], [0.994, 2.565, 8.558], [7.795, 3.911, 5.07], [4.937, 6.477, 1.599], [2.773, 9.129, 8.368], [4.482, 6.09, 8.957], [7.676, 5.914, 2.478], [3.633, 1.875, 1.906], [4.189, 5.076, 6.445], [9.531, 6.876, 0.728], [3.24, 1.156, 9.837], [1.415, 3.888, 2.967], [9.626, 10.224, 1.813], [6.839, 4.881, 0.034], [8.946, 7.886, 5.94], [0.446, 10.26, 9.463], [1.739, 3.358, 6.194], [0.166, 7.592, 8.428], [9.854, 10.145, 4.35], [3.626, 3.26, 8.376]]}}, "run_times": ["melt and quench on the learned potential PET-MAD-S 1.6, 6 runs (100 to 102 atoms): 6,402 to 7,022 s each on 4 vCPUs (AMD EPYC).", "r²SCAN+rVV10 relaxation in VASP, 6 runs (100 to 102 atoms): 191 to 325 s each on 16 vCPUs (AMD EPYC, Intel Xeon).", "r²SCAN response to a field in VASP, 4 runs (102 atoms): 488 to 923 s each on 16 vCPUs (AMD EPYC).", "r²SCAN+rVV10 force constants in VASP, 4 runs (102 atoms): 385 to 574 s each on 16 vCPUs (AMD EPYC, Intel Xeon).", "r²SCAN+rVV10 elastic constants in VASP, 6 runs (100 to 102 atoms): 475 to 959 s each on 16 vCPUs (AMD EPYC, Intel Xeon).", "HSE06 levels in VASP, 4 runs (102 atoms): 101 to 184 s each on 16 vCPUs (AMD EPYC, Intel Xeon).", "r²SCAN optical spectrum in VASP, 4 runs (102 atoms): 350 to 486 s each on 16 vCPUs (AMD EPYC, Intel Xeon)."]}